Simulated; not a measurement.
{"formula": "Cu3Pt3Te8", "space_group": "R-3m", "property": "electric field gradients and quadrupole couplings", "method": {"name": "r²SCAN+rVV10", "program": "dft", "known_error": "These runs use's own PAW data, which differ from the ground state's."}, "notes": ["The gradients are for atoms at rest. Vzz is the tensor's principal value of largest size. A coupling is the size of eQVzz/h, for the isotope's tabulated quadrupole moment Q (Stone, IAEA, INDC(NDS)-0833, 2021). A site's number counts its element's sites in the structure's order.", "Spin–orbit coupling is left out, which can move the gradients at and beside Pt and Te. In our tests it moved some heavy elements' by next to nothing, and Bi's in Bi₂Se₃ by over half.", "We haven't compared a gradient at Pt with measurement, so the known error doesn't cover it."], "values": {"sites": {"Cu1": {"Vzz_1e21_V_per_m2": -0.19, "asymmetry": 0.0, "isotope": "63Cu", "quadrupole_coupling_size_MHz": 0.986, "highest_NQR_line_MHz": 0.493}, "Cu2": {"Vzz_1e21_V_per_m2": 1.25, "asymmetry": 0.0, "isotope": "63Cu", "quadrupole_coupling_size_MHz": 6.67, "highest_NQR_line_MHz": 3.33}, "Pt": {"Vzz_1e21_V_per_m2": -9.99, "asymmetry": 0.64, "Vzz_axis": "at 48° to its shortest bond (to Te)"}, "Te1": {"Vzz_1e21_V_per_m2": -2.78, "asymmetry": 0.0}, "Te2": {"Vzz_1e21_V_per_m2": -21.8, "asymmetry": 0.1}}}, "structure": {"cell": {"a": 7.947, "c": 18.743}, "sites": [["Cu", "3a", 0, 0, 0], ["Cu", "6c", 0, 0, 0.3845], ["Pt", "9d", 0.5, 0, 0.5], ["Te", "6c", 0, 0, 0.242], ["Te", "18h", 0.155, 0.845, 0.0854]], "relaxed_in": "r²SCAN+rVV10", "starting_structure": "a calculated one from the Alexandria database"}, "ground_state": {"method": "r²SCAN+rVV10", "program": "dft", "energy_above_hull_meV_per_atom": 66, "magnetic_order": "none"}, "notes_on_the_results": {"notes": ["By Löwdin's projections in the DFT code, Pt's d orbitals hold 8.90 electrons, and dxy + dx²−y² − (dxz + dyz)/2 − dz² is −0.03, with z along the axis of Vzz. These counts move charge from anions to cations, so they compare only between sites with like neighbours, and to about 0.03 electron. A positive imbalance makes Vzz more positive, but uneven p orbitals, which aren't counted, often outweigh it.", "The gradient at Pt is what is left of large parts that cancel.", "At Cu1, Cu2, Te1 and Te2, a coarser mesh of k-points may change the gradient by up to a quarter, or by 0.04 × 10²¹ V/m² where it is small."]}, "run_times": {"this_property": ["r²SCAN+rVV10 single point with electric field gradients (14 atoms, 8×8×8 k-mesh): 52 s on 4 vCPUs (Intel Xeon).", "r²SCAN+rVV10 single point with electric field gradients on a coarser k-mesh as a check (14 atoms, 7×7×7 k-mesh): 82 s on 4 vCPUs (Intel Xeon).", "r²SCAN+rVV10 single point (14 atoms, 7×7×7 k-mesh): 43 s on 16 vCPUs (Intel Xeon).", "Together these used 20 vCPU-minutes."]}}